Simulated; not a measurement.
{"formula": "BaAl4O7", "space_group": "Pnma", "property": "point defect", "of": {"defect": "Ba vacancy"}, "method": {"name": "r²SCAN supercell at one k-point, searched from several starting structures in PBEsol, corrected for its size, and set against HSE06's band edges", "program": "VASP 6.6.1, with our DFT code for the band edges and the permittivity, and pydefect 0.10.1 for the correction", "known_error": "This sort of defect wasn't checked systematically, but donors' levels deeper than 0.1 eV were 0.4 eV from measured ones on average, and anion vacancies' 0.6 eV; formation energies were 0.5 eV off for Schottky and Frenkel pairs, nearly all in halides, and a like calculation of neutral oxygen vacancies was 0.8 eV off."}, "notes": ["Charges from +2 to −2 were calculated, in a supercell of 96 atoms whose images lie 9.8 Å apart. There, at one mean-value k-point, away from Γ, VASP relaxed 39 defect structures with PBEsol, and then, with r²SCAN, the best at each charge that the defect held. A relaxation stops, often at its first step in the second functional, once it is predicted to gain under 4 meV more in the first or 8 meV in the second, and that gain is counted. One that runs out of steps may have up to 50 meV left. The size correction (after Kumagai and Oba) uses a static permittivity of 8.6 to 16.8 by axis.", "The remaining notes are on the crystal's structure and ground state.", "The gap in r²SCAN is typically 20 to 30% too narrow, by our tests."], "caution": "Some of these results are doubtful; see the notes after them.", "values": {"stable_charges": null, "transition_levels": null, "formation_energy_with_fermi_level_at_valence_band_top_eV": null, "formation_energy_with_fermi_level_in_mid_gap_eV": null}, "structure": {"cell": {"a": 10.264, "b": 12.891, "c": 4.898}, "sites": [["Ba", "4c", 0.1664, 0.25, 0.2266], ["Al", "8d", 0.0922, 0.6319, 0.2937], ["Al", "8d", 0.1569, 0.0016, 0.7997], ["O", "4c", 0.3384, 0.25, 0.7082], ["O", "8d", 0.0693, 0.1162, 0.8024], ["O", "8d", 0.1097, 0.6134, 0.6454], ["O", "8d", 0.1899, 0.5312, 0.1453]], "relaxed_in": "r²SCAN", "starting_structure": "a calculated one from the Materials Project"}, "ground_state": {"method": "r²SCAN", "program": "our DFT code", "energy_above_hull_meV_per_atom": 40, "magnetic_order": "none"}, "notes_on_the_results": {"notes": ["The band edges are HSE06's, by our DFT code, 6.0 eV apart. Aligned by the mean electrostatic potential, HSE06's valence-band top lies 0.82 eV below r²SCAN's, and its conduction-band bottom 0.17 eV above r²SCAN's, whose gap is 5.05 eV with the supercell's settings. Unless it is said below, a deep level stays put while those edges move, so its depth changes by that edge's shift.", "The defect's levels aren't settled, since at a charge of +2 the whole cell rearranged. Started from the same rearrangement, the perfect supercell gains nothing that matters in PBEsol, so the rearrangement is the defect's own, and reaches too far for this cell.", "The study goes on without counting those runs of the defect, so none of the numbers below is settled. As the Fermi level rises through the gap, the defect's charge goes from 0 to −1, then −2. (0/−1) isn't settled: at a charge of 0, a further hole may well be held like the one before it, but this method can't show by how much. (−1/−2) lies 1.99 eV above the valence-band top and 4.04 eV below the conduction-band bottom: its hole traps itself on a pair of O that were 2.76 Å apart. That comes from the closed shell's own orbital, counted from the band edge, which avoids the self-interaction that spreads such a carrier. This level moves with that edge, so HSE06's shift is no part of its depth. It isn't known whether the defect can turn positive.", "At a charge of −2, its 10 nearest O (at first 2.88 to 3.45 Å away) move by 0.1 to 0.4 Å outwards. At a charge of −1 the defect has the trapped hole. It is shared by two O, which close from 2.76 to 2.39 Å and hold 61% and 33% of its orbital.", "Formation energy, not settled: 1.91 eV with the Fermi level in mid-gap (5.76 eV or less at the valence-band top and −4.12 eV at the conduction-band bottom), under the conditions of growth that favour the defect most, with a chemical potential, counted from the element at 0 K, of −5.60 eV for Ba, in equilibrium with O₂ gas at 1000 K and 1 bar, solid Ba₂Al₆O₁₁ (structure by analogy) and solid Ba₇Al₆₄O₁₀₃ from the Materials Project. Under the conditions that favour it least, it costs 4.40 eV more. Where the energy is below zero, the defect would form until it had moved the Fermi level. These energies put the crystal 40 meV per atom above its competing phases of other formulas, so it is taken as level with them, which narrows the chemical potentials' range or fixes them.", "At a charge of −1 the defect can capture an electron from the conduction-band bottom, which frees 4.04 eV. Its luminescence isn't settled, since its levels aren't, so these numbers are only for information. The atoms then move, by 5.6 amu^½ Å in mass-weighted distance, and give 1.60 eV to phonons, so the emission peaks at 2.44 eV. Of that relaxation, 0.43 eV is the correction for the cell's size, mostly for the ions' polarisation beyond it. The motion and its forces are only those within the cell. By the forces that set off that motion, the phonons' mean energy is 67 meV, and so the Huang–Rhys factor is 24. That makes the band 0.77 eV wide at half its height in the cold, and 0.83 eV at 300 K. The two states' parabolas cross 0.93 eV up, which is the classical barrier to capture without light. Any error in HSE06's gap passes into these energies.", "At a charge of +2 and 0 at least one starting structure didn't settle, or rearranged the whole cell, and is left out. At a charge of 0 or above, the vacancy's holes can bond the anions around it in many ways. So further starting structures brought those anions together, or moved one towards the empty site. The most promising new structures, if any, were also relaxed in r²SCAN, and count where it finds them clearly lower. A still lower one isn't ruled out.", "These further numbers aren't settled. Another state at a charge of +2 isn't counted, since the whole cell rearranged. If it is counted, then by r²SCAN's own states, at +2, +1, 0, −1 and −2, without the trapped one, (+2/0) lies 0.72 eV above the valence-band top, (0/−2) lies 0.84 eV above the valence-band top and the metastable (0/−1) lies 1.09 eV above the valence-band top. A carrier in a wide orbital is counted from its band edge there, and moves with it from r²SCAN to HSE06. The energy of so spread a hole depends on the cell. At its one k-point, the perfect crystal's highest filled level lies 0.00 eV below the valence-band top.", "The remaining notes are on the crystal's structure and ground state.", "The crystal's relaxation began in space group Pmc2_1 with 48 atoms in the primitive cell, and ended within 0.03 Å of the higher symmetry of space group Pnma.", "Another structure of this formula, one built by analogy with a form of SrAl₄O₇, in space group C2/c, lies 24 meV per atom below the crystal."]}, "run_times": {"this_property": ["Our DFT code, r²SCAN single point (48 atoms, 16 k-points): 42 s on 4 vCPUs (Intel Xeon).", "Our DFT code, r²SCAN single point (48 atoms, 72 k-points): 41 s on 16 vCPUs (Intel Xeon).", "Our DFT code, HSE06 single point with band energies (48 atoms, 8 k-points, bands at 1 k-point): 91 s on 32 vCPUs (AMD EPYC).", "Our DFT code, r²SCAN single point with band energies (48 atoms, 32 k-points, bands at 4 k-points): 15 s on 16 vCPUs (AMD EPYC).", "Our DFT code, r²SCAN DFPT Γ-point phonons, permittivity and Born charges with their ground state (48 atoms, 16 k-points, further k-points of its own for the field's response): 4.8 min on 16 vCPUs (Intel Xeon).", "pydefect, finite-size charge corrections, 37 runs: 2 to 4 s each on 4 vCPUs, summing to 1.8 min.", "Its runs, timed or not, include those on the perfect crystal, and any on an element, but not those behind its hull of competing phases."]}}